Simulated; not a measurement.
{"formula": "Cs3(B12H12)I", "space_group": "R-3m", "property": "Bader charges", "method": {"name": "r²SCAN, with Bader's analysis of the density", "program": "our DFT code", "known_error": "In our tests on over 100 crystals, our DFT code's and VASP's mean charges of an element differed by 0.01 e in the median, and by about 0.3 e at most, in perchlorates, where our DFT code's match a calculation with all the electrons."}, "notes": ["A Bader charge is not an oxidation state: in a salt it's usually smaller, and in an alloy it also counts how the atoms share the space.", "Our own script averages the atoms' charges, and gives any maximum of the density on a bond between two like atoms of a non-metal or metalloid to those atoms.", "The values leave out spin–orbit coupling.", "The remaining notes are on the crystal's structure and ground state.", "The gap in r²SCAN is typically 20 to 30% too narrow, by our tests.", "With spin–orbit coupling a gap in r²SCAN is usually too narrow, so it needn't be nearer the real one than the gap without."], "values": {"mean_charges_e": {"Cs": 0.87, "B": 0.5, "H": -0.66, "I": -0.78}, "mean_basin_volumes_Å3": {"Cs": 39.0, "B": 6.8, "H": 11.9, "I": 53.3}}, "structure": {"cell": {"a": 10.75, "c": 11.952}, "sites": [["Cs", "9d", 0.5, 0, 0.5], ["B", "18h", 0.0551, 0.9449, 0.3875], ["B", "18h", 0.0892, 0.9108, 0.5266], ["H", "18h", 0.0944, 0.9056, 0.3082], ["H", "18h", 0.1525, 0.8475, 0.5461], ["I", "3a", 0, 0, 0]], "relaxed_in": "r²SCAN", "starting_structure": "a calculated one from the Materials Project"}, "ground_state": {"method": "r²SCAN", "program": "our DFT code", "energy_above_hull_meV_per_atom": 0, "magnetic_order": "none"}, "run_times": {"this_property": ["Our DFT code, r²SCAN single point with Bader charges (28 atoms, 5×5×5 k-mesh): 11 s on 16 vCPUs (AMD EPYC)."]}}